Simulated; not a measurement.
{"material": "amorphous BaTiO₃ on 4H-SiC", "family": "amorphous insulators on GaN and silicon carbide", "design": {"channel": "4H-SiC", "host": "Ba", "guest": "Ti", "share": 0.5, "nitrogen": 0}, "what": "one cell of amorphous BaTiO₃", "formula": "Ba20Ti20O60", "method": "Quenched from the melt with the learned potential PET-MAD, which also gave the vibrations, and relaxed with its cell in r²SCAN (our DFT code). The gap with vibrations is from one snapshot, so its difference from the gap at rest is noisy. A gap is at Γ. It passes over one filled level for every 20 anions, and up to as many empty ones that are spread over fewer than ten atoms. The optical permittivity is from r²SCAN in VASP.", "check_against_measurements": {"summary": "Barriers for holes were compared with 18 photoemission values from three groups, mostly of simple oxides on GaN. A change of insulator within one group's values was 0.63 eV off, against 1.03 eV for predicting no change, but among the metal oxides alone it was hardly better than predicting no change. Barriers for electrons failed the same check (1.6 eV off, no better than no change), and oxynitrides, the interface's own dipole and the other properties are unchecked.", "properties": {"barrier for holes": {"bar": "missed, with an error in a change of 0.63 eV, where 0.5 was allowed and predicting no change gives 1.03", "least_change_taken_as_resolved": "0.65 eV"}}, "failed": {"barrier for electrons": "an error in a change of 1.63 eV, against a bar of 0.50 and 1.60 for predicting no change"}}, "known_limit": "Against 12 measured cases on GaN and SiC, ten of this method's conduction edges were within about 0.8 eV, as often high as low. MgO's was about 3 eV too low, and that of an oxide of Al and Ti 1.5 eV too high. So a change in the barrier for electrons between insulators was no better than predicting none.", "caveats": ["By our own rule, a cell is partly crystallised if its cations' strongest Bragg peak is over half a perfect crystal's. Glassy ones have 0.15 to 0.4 of it, and some lie between.", "The hybrid's gaps of these glasses can miss those of real films by about 2 eV either way. Silica's is 9.9 eV against a measured 8.9 (Afanas'ev and Stesmans, 2000), and MgO's barriers on GaN are 2.3 eV for holes and 0.1 for electrons, against a measured 1.2 and 2.8 (Supardan and colleagues, 2019)."], "quench_ps": 14.1, "partly_crystallised": false, "density_g_cm3": 4.21, "optical_permittivity_zz": 3.373, "gap_ev": {"r2scan": 3.764, "hse06": 4.818, "dielectric_dependent_pbe0": 5.978, "dielectric_dependent_pbe0_with_vibrations": 5.896}, "cations": {"Ba": {"anions_around": 6.35, "median_bond_angstrom": 2.762}, "Ti": {"anions_around": 4.4, "median_bond_angstrom": 1.851}}, "largest_force_left_ev_angstrom": 0.063, "structure_from_learned_potential": {"lattice_angstrom": [[12.286, 0.0, 0.0], [0.0, 12.286, 0.0], [0.0, 0.0, 12.286]], "sites_fractional": [["O", 0.6243, 0.0662, 0.5206], ["Ti", 0.4741, 0.6971, 0.6426], ["O", 0.3787, 0.6244, 0.1578], ["O", 0.1492, 0.2755, 0.2272], ["Ba", 0.591, 0.189, 0.2181], ["Ti", 0.5726, 0.6938, 0.3674], ["O", 0.6141, 0.6492, 0.209], ["Ti", 0.5076, 0.5484, 0.1933], ["O", 0.7935, 0.0713, 0.2331], ["O", 0.5148, 0.8116, 0.8936], ["Ba", 0.9905, 0.1409, 0.3256], ["O", 0.5184, 0.2281, 0.0221], ["Ti", 0.8183, 0.9758, 0.1244], ["O", 0.4759, 0.704, 0.4959], ["O", 0.9582, 0.6926, 0.9867], ["Ba", 0.5121, 0.8236, 0.113], ["Ba", 0.8412, 0.7036, 0.1891], ["Ba", 0.8058, 0.4266, 0.4067], ["O", 0.8228, 0.0629, 0.992], ["Ba", 0.1496, 0.7233, 0.6744], ["O", 0.5268, 0.3954, 0.1715], ["O", 0.1631, 0.8989, 0.4973], ["Ti", 0.8674, 0.7053, 0.8673], ["Ba", 0.1477, 0.9416, 0.1233], ["O", 0.8844, 0.2993, 0.9949], ["O", 0.1403, 0.9428, 0.7245], ["O", 0.6768, 0.379, 0.9761], ["O", 0.3346, 0.3189, 0.6876], ["O", 0.2984, 0.8207, 0.2228], ["Ti", 0.0468, 0.8455, 0.4149], ["Ti", 0.5344, 0.3935, 0.0196], ["O", 0.8048, 0.1379, 0.6867], ["Ba", 0.3757, 0.6012, 0.8921], ["O", 0.1607, 0.6542, 0.0996], ["O", 0.4257, 0.1201, 0.3318], ["O", 0.4313, 0.3976, 0.9013], ["O", 0.205, 0.0727, 0.3152], ["O", 0.0986, 0.7556, 0.3084], ["O", 0.1327, 0.331, 0.9986], ["Ti", 0.0881, 0.6182, 0.4098], ["Ba", 0.3378, 0.9399, 0.8286], ["Ba", 0.1735, 0.2081, 0.788], ["Ba", 0.8109, 0.6913, 0.5893], ["O", 0.8231, 0.5766, 0.8235], ["O", 0.9817, 0.537, 0.3556], ["O", 0.3905, 0.1611, 0.8521], ["Ti", 0.6261, 0.8386, 0.8089], ["O", 0.7459, 0.5019, 0.5743], ["Ba", 0.0755, 0.4633, 0.1771], ["Ti", 0.3856, 0.1424, 0.0122], ["O", 0.9993, 0.1347, 0.8703], ["O", 0.4576, 0.5609, 0.6888], ["O", 0.18, 0.8216, 0.9381], ["O", 0.8979, 0.2534, 0.4862], ["O", 0.5364, 0.829, 0.3254], ["O", 0.8674, 0.5032, 0.1103], ["O", 0.3612, 0.7681, 0.7032], ["Ti", 0.7029, 0.0334, 0.6361], ["Ba", 0.6524, 0.4755, 0.7395], ["O", 0.7622, 0.3205, 0.2062], ["O", 0.2127, 0.5785, 0.3176], ["O", 0.7152, 0.8753, 0.1458], ["Ba", 0.4423, 0.1908, 0.5391], ["O", 0.2923, 0.0639, 0.6117], ["O", 0.0425, 0.109, 0.6055], ["Ti", 0.43, 0.2941, 0.7914], ["O", 0.9402, 0.9002, 0.1364], ["Ba", 0.9298, 0.9627, 0.7774], ["Ti", 0.9282, 0.2118, 0.6199], ["O", 0.1506, 0.5999, 0.8666], ["Ti", 0.2539, 0.6829, 0.2145], ["O", 0.6223, 0.9848, 0.7617], ["O", 0.3264, 0.2133, 0.1398], ["O", 0.2301, 0.115, 0.9874], ["Ti", 0.939, 0.1599, 0.9948], ["O", 0.5607, 0.2752, 0.73], ["O", 0.7131, 0.7091, 0.4022], ["Ba", 0.7243, 0.9304, 0.3829], ["O", 0.7842, 0.9215, 0.6025], ["Ti", 0.7917, 0.384, 0.0825], ["O", 0.9869, 0.3143, 0.7021], ["O", 0.0047, 0.7301, 0.4972], ["O", 0.4938, 0.5514, 0.3425], ["O", 0.0372, 0.1353, 0.1038], ["O", 0.9443, 0.9381, 0.3832], ["Ti", 0.1704, 0.2238, 0.0873], ["Ba", 0.3591, 0.926, 0.3946], ["Ti", 0.1595, 0.0105, 0.5995], ["Ba", 0.3377, 0.4833, 0.48], ["O", 0.9559, 0.7524, 0.7634], ["Ba", 0.9874, 0.4442, 0.8596], ["O", 0.1553, 0.5722, 0.5298], ["O", 0.4319, 0.0114, 0.0362], ["O", 0.6131, 0.7411, 0.6967], ["O", 0.7599, 0.8138, 0.8731], ["Ti", 0.1097, 0.6989, 0.965], ["Ba", 0.6649, 0.1664, 0.8826], ["O", 0.3081, 0.2881, 0.4068], ["Ti", 0.2937, 0.1906, 0.298], ["O", 0.5262, 0.5422, 0.0266]]}, "structure_after_r2scan": {"lattice_angstrom": [[11.852, -0.108, 0.023], [-0.108, 12.625, 0.098], [0.023, 0.098, 12.297]], "sites_fractional": [["O", 0.6027, 0.0453, 0.524], ["Ti", 0.4665, 0.705, 0.6338], ["O", 0.3728, 0.6282, 0.1538], ["O", 0.1521, 0.2688, 0.2285], ["Ba", 0.5949, 0.1993, 0.2172], ["Ti", 0.5779, 0.6897, 0.3574], ["O", 0.6162, 0.6507, 0.2016], ["Ti", 0.5035, 0.5507, 0.1875], ["O", 0.7902, 0.0673, 0.2304], ["O", 0.4985, 0.7982, 0.8928], ["Ba", 0.9877, 0.1378, 0.3257], ["O", 0.5249, 0.2367, 0.0192], ["Ti", 0.8225, 0.97, 0.1276], ["O", 0.4816, 0.6967, 0.4888], ["O", 0.95, 0.7128, 0.9865], ["Ba", 0.5126, 0.8245, 0.1094], ["Ba", 0.8507, 0.7018, 0.189], ["Ba", 0.8088, 0.4253, 0.4168], ["O", 0.8236, 0.0468, 0.9893], ["Ba", 0.1514, 0.7245, 0.6772], ["O", 0.5176, 0.4, 0.1684], ["O", 0.1699, 0.9015, 0.5021], ["Ti", 0.8615, 0.7044, 0.8642], ["Ba", 0.161, 0.9487, 0.1216], ["O", 0.8706, 0.2772, 0.9839], ["O", 0.1344, 0.9364, 0.7258], ["O", 0.6842, 0.3926, 0.9779], ["O", 0.3382, 0.324, 0.6829], ["O", 0.3083, 0.8256, 0.2204], ["Ti", 0.0536, 0.8475, 0.4179], ["Ti", 0.5357, 0.3993, 0.0183], ["O", 0.7914, 0.1235, 0.6868], ["Ba", 0.3716, 0.6056, 0.8989], ["O", 0.1471, 0.6625, 0.1112], ["O", 0.4327, 0.1224, 0.3356], ["O", 0.4345, 0.4043, 0.8954], ["O", 0.2053, 0.0706, 0.3205], ["O", 0.1118, 0.7596, 0.3138], ["O", 0.1368, 0.3296, 0.0028], ["Ti", 0.0902, 0.6232, 0.4119], ["Ba", 0.343, 0.9483, 0.8212], ["Ba", 0.1719, 0.211, 0.7806], ["Ba", 0.8066, 0.6931, 0.5845], ["O", 0.8231, 0.5749, 0.8265], ["O", 0.981, 0.5447, 0.3511], ["O", 0.3982, 0.168, 0.8485], ["Ti", 0.6144, 0.8296, 0.8085], ["O", 0.7338, 0.5079, 0.5725], ["Ba", 0.0964, 0.4591, 0.1855], ["Ti", 0.3926, 0.1447, 0.0088], ["O", 0.0045, 0.122, 0.8706], ["O", 0.4255, 0.5782, 0.6884], ["O", 0.1888, 0.82, 0.9424], ["O", 0.8873, 0.2454, 0.4883], ["O", 0.5396, 0.8229, 0.3205], ["O", 0.9049, 0.4846, 0.0782], ["O", 0.3638, 0.7984, 0.6745], ["Ti", 0.6865, 0.0182, 0.6394], ["Ba", 0.6405, 0.4924, 0.743], ["O", 0.7745, 0.3318, 0.2082], ["O", 0.2199, 0.5857, 0.3244], ["O", 0.7218, 0.8665, 0.1506], ["Ba", 0.4435, 0.194, 0.5408], ["O", 0.2881, 0.0711, 0.6264], ["O", 0.036, 0.1045, 0.6114], ["Ti", 0.4342, 0.3006, 0.7896], ["O", 0.9508, 0.9029, 0.1493], ["Ba", 0.9214, 0.9576, 0.7817], ["Ti", 0.9174, 0.2024, 0.6226], ["O", 0.1429, 0.6047, 0.8772], ["Ti", 0.2506, 0.6937, 0.22], ["O", 0.6037, 0.9735, 0.7662], ["O", 0.3331, 0.2044, 0.1417], ["O", 0.2329, 0.1195, 0.9844], ["Ti", 0.9391, 0.1475, 0.9924], ["O", 0.5708, 0.2886, 0.7298], ["O", 0.7238, 0.7091, 0.3905], ["Ba", 0.7232, 0.9276, 0.3832], ["O", 0.7709, 0.9111, 0.6079], ["Ti", 0.8058, 0.3784, 0.0757], ["O", 0.9726, 0.3024, 0.7069], ["O", 0.0074, 0.733, 0.4983], ["O", 0.4965, 0.5495, 0.3375], ["O", 0.0378, 0.1316, 0.105], ["O", 0.9473, 0.9382, 0.3938], ["Ti", 0.1732, 0.2215, 0.0878], ["Ba", 0.3718, 0.9282, 0.4001], ["Ti", 0.1558, 0.009, 0.6042], ["Ba", 0.3404, 0.4838, 0.4869], ["O", 0.9482, 0.7538, 0.7569], ["Ba", 0.9877, 0.4414, 0.8652], ["O", 0.1521, 0.5734, 0.5336], ["O", 0.4424, 0.0173, 0.0293], ["O", 0.609, 0.7321, 0.6991], ["O", 0.7491, 0.807, 0.8759], ["Ti", 0.1068, 0.705, 0.9724], ["Ba", 0.6721, 0.1728, 0.8773], ["O", 0.3077, 0.2846, 0.4078], ["Ti", 0.2953, 0.1881, 0.3011], ["O", 0.5275, 0.5445, 0.0242]]}, "run_times": ["r²SCAN and HSE06 on the channel's crystal in our DFT code (8 atoms): 8 s on 16 vCPUs (Intel Xeon).", "melt, quench and vibrations of the glass with PET-MAD, 6 runs (100 atoms): 1,839 to 3,179 s each on 4 vCPUs (AMD EPYC).", "r²SCAN relaxation of the glass in our DFT code, 6 runs (100 atoms): 161 to 1,033 s each on 16 vCPUs (AMD EPYC, Intel Xeon).", "levels of the glass in our DFT code, once with HSE06 and twice with dielectric-dependent PBE0, 6 runs (100 atoms): 462 to 707 s each on 16 vCPUs (AMD EPYC, Intel Xeon).", "melt and quench of the insulator on the channel with PET-MAD, 10 runs (270 atoms): 607 to 2,764 s each on 16 vCPUs (AMD EPYC, Intel Xeon).", "r²SCAN relaxation of the stack in our DFT code, 10 runs (366 atoms): 213 to 989 s each on 16 vCPUs (AMD EPYC, Intel Xeon)."]}